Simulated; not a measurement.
{"step": "MoH2Cp2* → MoH2(cyclo[CCHCHCHCH])(Cp)* + H*", "covered_by": "O*, 18 in the cell, or 10.8 a nm²", "abbreviations": {"Cp": "cyclopentadienyl, C5H5"}, "face": "Mo(321)", "about": "Part of a network of reactions for the thermal atomic layer deposition of Mo on itself. The slab was cut from the crystal at rev-vdW-DF2's lattice (a = 3.149 Å), and is 8.2 Å thick, with its lowest 45% of atoms held. It has narrow (110) terraces, between close-packed steps. In rev-vdW-DF2's tests of this slab with Cl, CO and an adatom, a finer k-mesh than the energies' moved an energy of adsorption by up to 0.02 eV (0.9%), a wider cell (where the site was the same) by 0.010 eV (0.5%), and more held layers by 0.007 eV (0.4%), where the percentages are of those energies' mean size.", "method": "Plane-wave PAW DFT in our DFT code. rev-vdW-DF2 made the structures and vibrations, from starts that learned potentials proposed, and r²SCAN+rVV10, optB88-vdW and RPBE are single points on those structures. optB88-vdW is close kin to rev-vdW-DF2, so their agreement shows little. RPBE has no dispersion, so it binds large fragments too weakly, to the slab and to each other. A star marks what is adsorbed. Energies are electronic, with no zero-point energy unless they say so. PET-MAD ran with D3 dispersion. The slab is Mo99, with its lowest 45 atoms held, in a cell of 1.67 nm² by 27.5 Å, with a dipole correction. Its k-mesh is 2×2 shifted for structures and 2×2 shifted for energies, which are extrapolated from a Gaussian smearing of 0.2 eV. Each energy had a search for lower electronic states. rev-vdW-DF2's also tested for a magnet, and the other methods have spin only where it found one. In a bond or a structure the slab's atoms are marked (s) and the layer's (l), and z is from the slab's highest atom under the layer alone. Atoms count as bonded within 1.22 times the sum of their covalent radii plus 0.1 Å, and hollows of different stacking aren't told apart. Wavenumbers are with the slab held still, so by the reduced mass the stretch of a bond to one of its atoms is too low, by up to about half where that atom is much the lighter. The layer is held still too, so the stretch of a heavy atom's bond to one of its light atoms can be several times too low. The layer's copies are spectators, and whatever the equation names is added to them. Every structure has that same count, which stay whole on the slab but are arranged anew, and its energy is taken against the layer alone, as its own search arranged it, which needn't be the lowest way. What is added can squeeze the spectators into the rest of a small cell, which can cost more than on a wide face at this coverage. Only a metal atom that is added, bare or in a complex, may bond to spectators, and not if one of its ligands is their like. Any other bond to one counts as another species, and so as another step. Whether such a layer would form, or last at a process's temperature, isn't tested here. Each reactant and product is at its lowest found, in a cell of its own with the whole layer. But MoH2Cp2* was sought by landing the free molecule, so a lower form may lie behind a barrier. A path may pass through such a form, and the values still count from the given one.", "the_layer_alone_in_rev-vdW-DF2": {"copies_by_their_bonds": {"O to 3 Mo": 18}}, "search": "The learned potential PET-MAD began 18 scans and 40 guesses with the bonds half made, tried tops in 80 further arrangements of the spectators, and refined the lowest. Another search began from a low pose of MoH2Cp2* that DFT had relaxed. DFT tried only the lowest few paths, and a lower one may exist. Moves between sites, of the spectators too, are taken to be faster than the step.", "known_errors": ["Against 15 barriers of small molecules on Ru, Rh, Ir and NiAl, derived from measurements (three are those of functionals that match molecular beams, one of them RPBE), the mean absolute error was 0.41 eV (46% of the mean size) in rev-vdW-DF2, 0.50 (55%) in r²SCAN+rVV10, 0.35 (39%) in optB88-vdW and 0.16 (18%) in RPBE. On average rev-vdW-DF2 put the 7 from the gas 0.56 eV (77%) too low, the 5 splittings on the surface 0.29 eV (31%) too low and the 3 recombinations 0.28 eV (22%) too high. In rev-vdW-DF2, 29 differences between them of over 0.2 eV (0.87 on average) were 58% off, and 86% had the right sign. So rev-vdW-DF2 missed our pass mark (0.2 eV and 25%, with differences under 50% off and 85% right in sign). RPBE met it. Trends between faces are barely tested. No measured case had a halogen, a precursor or a large ligand, or was on Mo or a silicide.", "In all 26 whole reactions that were checked against tabulated enthalpies (of metal halides, carbonyls and RuO₄), all four methods put the way from the gaseous precursor to the film too far uphill, by a mean 1.6 to 1.9 eV a molecule (47% to 57% of the mean size). Their spread doesn't show this error, and how it's shared among the steps is unknown.", "That check is of clean faces. Among spectators only two values were checked, water's binding among O on Ru and CO's barrier to burning among O on Rh (with 0.44 of a layer, against the measured 0.5), and the mean absolute error was 0.18 eV (20% of the mean size) in rev-vdW-DF2, 0.33 (37%) in r²SCAN+rVV10, 0.18 (21%) in optB88-vdW and 0.27 (30%) in RPBE. These are too few for a pass.", "A lower arrangement may exist. A fragment that is no step's reactant has seldom had such a start.", "Of 161 random states and tops on covered faces, a search twice as long from another seed found one lower by over 0.1 eV for 29 (18%), by 1.12 eV at most, and only a higher one for 25. It found one for 1 of the 2 that had none.", "In 14 random cases with no spin in the narrower cells, VASP's r²SCAN+rVV10 gave the saddles' heights over their two ends within 0.008 eV of this program's on average (1.0% of their mean size), and 0.04 eV at worst."], "outcome": "On the lowest proposed path DFT couldn't converge this step's saddle, so the barrier is only an estimate, which may be too high or too low. The top is no stationary point: DFT relaxed it with its reacting coordinates held where PET-MAD's path was highest, and with springs on any other bond within the adsorbate that was about to part. ", "top_above_the_reactants_eV": {"clean": {"rev-vdW-DF2": 0.39, "r²SCAN+rVV10": 0.44, "optB88-vdW": 0.57, "RPBE": 0.81}}, "top_above_the_free_molecule_eV": {"clean": {"rev-vdW-DF2": -4.17, "r²SCAN+rVV10": -4.63, "optB88-vdW": -3.74, "RPBE": -1.39}}, "entrance": "PET-MAD pressed the molecule through the layer onto the slab and lifted it off in several ways, and DFT relaxed only the highest point of the lowest one or two, with the height of its centre held and springs that keep its bonds from stretching far, which can raise it. A point whose layer then moved by over 0.8 Å is passed over, so the easiest way in may be lower. It lay 2.8 Å from the slab, and at -0.82 eV against the free molecule in rev-vdW-DF2. So no clear barrier over the gas was seen, but the potential may hide one further in. In rev-vdW-DF2 it takes 0.5 eV/Å to hold it there, so it's on a steep slope, and the top lies elsewhere.", "in_rev-vdW-DF2": {"apart": {"MoH2Cp2*": "Mo to 4 Mo; C to 1 Mo (×3); C to 3 Mo; C to 2 Mo (×2); H to 1 Mo; H to 2 Mo"}, "at_the_top": {"bonds_to_the_slab_Å": {"Mo1–Mo(s)": [2.59, 2.79, 3.03], "C2–Mo(s)": [2.31], "C6–Mo(s)": [2.29], "H7–Mo(s)": [2.04], "C8–Mo(s)": [2.34, 2.5], "C10–Mo(s)": [2.39, 2.5], "C20–Mo(s)": [2.57], "H22–Mo(s)": [1.91], "H23–Mo(s)": [1.95, 2.12]}, "own_bonds_Å": {"C2–C4": 1.43, "Mo1–C6": 2.44, "C4–C6": 1.44, "Mo1–H7": 1.96, "C6–H7": 1.2, "C6–C8": 1.48, "C2–C10": 1.45, "C8–C10": 1.5, "Mo1–C12": 2.38, "Mo1–C14": 2.4, "C12–C14": 1.41, "Mo1–C16": 2.32, "C14–C16": 1.43, "Mo1–C18": 2.27, "C16–C18": 1.43, "Mo1–C20": 2.26, "C12–C20": 1.44, "C18–C20": 1.44, "Mo1–H22": 1.83, "Mo1–H23": 1.93}, "bader_charge_e": -0.94, "bader_charges_e": {"Mo1": 0.87, "C2": -0.15, "C4": -0.14, "C6": -0.33, "C8": -0.28, "C10": -0.24, "C12": -0.1, "C14": -0.09, "C16": -0.13, "C18": -0.13, "C20": -0.23}, "work_function_eV": {"the_layer_alone": 5.27, "with_it": 4.74}, "wavenumbers_cm-1": "60 70 92 116 120 134 167 170 213 229 276 301 340 365 378 401 567 574 579 588 592 717 775 791 795 798 810 810 825 844 870 884 888 899 910 945 971 982 992 1024 1029 1034 1040 1050 1096 1112 1165 1177 1195 1224 1264 1276 1320 1335 1338 1363 1369 1394 1410 1869 2854 3079 3086 3104 3128 3132 3141 3147 3158", "to_the_nearest_spectators_Å": ["H5–O(l) 2.30", "H9–O(l) 2.36", "H21–O(l) 2.54"], "structure_Å": "Mo1 0.00 0.00 1.31; C2 0.47 4.62 2.03; H3 0.96 5.32 2.70; C4 1.12 3.47 1.48; H5 2.20 3.31 1.52; C6 0.16 2.43 1.25; H7 0.49 1.66 0.40; C8 -1.18 3.05 1.38; H9 -2.03 2.46 1.70; C10 -0.96 4.41 1.97; H11 -1.65 4.84 2.70; C12 -1.89 -0.68 2.59; H13 -2.91 -0.62 2.20; C14 -1.22 0.30 3.35; H15 -1.64 1.26 3.65; C16 0.11 -0.14 3.62; H17 0.86 0.40 4.19; C18 0.27 -1.44 3.03; H19 1.14 -2.10 3.11; C20 -0.96 -1.76 2.36; H21 -1.26 -2.77 2.02; H22 1.81 0.26 1.29; H23 -1.40 0.07 -0.02; Mo(s) -0.40 -0.03 -1.70; Mo(s) -0.36 -2.41 -0.06; Mo(s) 1.93 -1.13 0.00; Mo(s) -0.06 5.94 0.21; Mo(s) -0.18 3.08 -0.91; Mo(s) -2.30 4.58 0.00; Mo(s) -2.46 1.63 -1.00; O(l) 3.16 2.02 -0.12; O(l) -3.78 1.39 0.51; O(l) 0.31 -4.16 0.59"}}, "notes": ["In RPBE the reactant lies above the free molecule at this structure, so barriers and rates from that state mean little there."], "doubts": ["Some of these results are doubtful; see the notes after them."], "notes_on_the_results": {"doubts": ["MoH2Cp2* has a ring that lies on the surface, and holds its Mo by only one carbon, so it's well on the way to splitting.", "In rev-vdW-DF2 2 of 3 starts of MoH2Cp2* didn't stay as they were. The lowest of those became MoHCp2* + H*, 0.63 eV below the given state, which may be short-lived.", "On PET-MAD 7 of 56 starts of MoH2Cp2* broke up, so it may split where it reaches the slab, as most of those starts put it in a ready hole in the layer. Its state is only the lowest that stayed whole.", "MoH2Cp2* on the clean face has a ring that lies on the slab, and holds its Mo by only one carbon, so it's well on the way to splitting.", "On PET-MAD 18 of 112 starts of MoH2Cp2* on the clean face broke up, so it may split as it lands. Its state is only the lowest that stayed whole.", "Another path has a saddle in rev-vdW-DF2, at +0.77 eV from this top."]}, "run_times": ["a search for a fragment's layers with the learned potential PET-MAD (139 atoms): 3,742 s on 16 vCPUs (AMD EPYC).", "anneals by molecular dynamics, and relaxations with a learned potential, and not DFT (117 atoms): 138 s on one shared H100.", "relaxations with a learned potential, and not DFT (117 atoms): 1 s on one shared H100.", "rev-vdW-DF2 relaxation of a slab in our DFT code, 4 runs (117 atoms): 170 to 453 s each on 16 vCPUs (AMD EPYC, Intel Xeon).", "rev-vdW-DF2 single point on a slab in our DFT code, with a search for lower electronic states, 4 runs (117 to 140 atoms): 123 to 812 s each on 16 vCPUs (AMD EPYC, Intel Xeon).", "a search for a fragment's poses with the learned potential PET-MAD (122 atoms): 1,407 s on 16 vCPUs (AMD EPYC).", "a search for a step's saddles with the learned potential PET-MAD, 3 runs (122 to 140 atoms): 1,112 to 2,235 s each on 16 vCPUs (AMD EPYC, Intel Xeon).", "a search for a fragment's poses among spectators with the learned potential PET-MAD (140 atoms): 1,596 s on 16 vCPUs (AMD EPYC).", "rev-vdW-DF2 search for a saddle and its ends in our DFT code, with the learned potential PET-MAD choosing the steps, 2 runs (140 atoms): 2,500 to 23,485 s each on 16 vCPUs (AMD EPYC, Intel Xeon).", "r²SCAN+rVV10 single point on a slab in our DFT code, with a search for lower electronic states, 2 runs (117 to 140 atoms): 590 to 620 s each on 16 vCPUs (Intel Xeon).", "optB88-vdW single point on a slab in our DFT code, with a search for lower electronic states, 2 runs (117 to 140 atoms): 109 s each on 16 vCPUs (Intel Xeon).", "RPBE single point on a slab in our DFT code, with a search for lower electronic states, 2 runs (117 to 140 atoms): 69 to 107 s each on 16 vCPUs (AMD EPYC, Intel Xeon).", "rev-vdW-DF2 force constants of an adsorbate by finite differences in our DFT code, 4 runs (140 atoms): 1,610 to 2,263 s each on 16 vCPUs (AMD EPYC, Intel Xeon)."]}